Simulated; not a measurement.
{"formula": "SrBi2Ta2O9", "space_group": "Aea2", "property": "electronic permittivity and Born charges", "method": {"name": "HSE06 perturbation theory, with the ions held, on the structure from r²SCAN", "program": "dft", "known_error": "In our tests of HSE06 on 19 crystals without moments, the electronic permittivity was typically 2% from the measured one, and at worst 35% too low."}, "notes": ["The indices and the reflectance, at normal incidence, hold well below the gap and above the vibrations, and the polarisability is by Clausius and Mossotti's relation. A single permittivity is a mean over directions, and the single index and the reflectance follow from the mean electronic permittivity. The principal indices are listed lowest first, and the birefringence is their spread.", "Tensors have x along a and y in the plane of a and b, and a Born tensor is that of the atom at its site's listed position, with a row for each direction of the field. An element's sites are numbered in the structure's order.", "The values leave out spin–orbit coupling."], "caution": "Some of these results are doubtful; see the notes after them.", "structure": {"cell": {"a": 5.554, "b": 25.159, "c": 5.585}, "sites": [["Sr", "4a", 0, 0, 0], ["Bi", "8b", -0.0065, 0.2003, 0.1081], ["Ta", "8b", -0.0004, 0.0833, 0.5016], ["O", "4a", 0, 0, 0.4866], ["O", "8b", -0.0113, 0.158, 0.477], ["O", "8b", 0.2384, 0.076, 0.2304], ["O", "8b", 0.2405, 0.4256, 0.2508], ["O", "8b", 0.2545, 0.2499, 0.8035]], "relaxed_in": "r²SCAN", "starting_structure": "a calculated one from the Open Quantum Materials Database"}, "values": {"electronic_permittivity": 4.79, "refractive_index": 2.19, "principal_refractive_indices": [2.174, 2.19, 2.2], "birefringence": 0.026, "reflectance_below_the_gap": 0.139, "electronic_polarisability_Å3_per_formula_unit": 26.0, "electronic_permittivity_tensor": [[4.79, 0, 0], [0, 4.72, 0], [0, 0, 4.84]], "born_charges_e": [{"site": "Sr", "mean": 2.58, "tensor": [[2.55, 0, 0], [-0.02, 2.65, 0], [0, 0, 2.53]]}, {"site": "Bi", "mean": 4.32, "tensor": [[4.44, 0.07, 0.05], [0.13, 3.74, -0.74], [0.1, -0.17, 4.78]]}, {"site": "Ta", "mean": 7.57, "tensor": [[7.52, -0.1, -0.13], [-0.06, 7.71, -0.35], [0.16, -0.31, 7.49]]}, {"site": "O1", "mean": -3.09, "tensor": [[-2.02, 0.07, 0], [-0.02, -5.22, 0], [0, 0, -2.03]]}, {"site": "O2", "mean": -2.87, "tensor": [[-1.8, 0.16, 0.05], [0.18, -4.47, 1.08], [0.05, 0.57, -2.34]]}, {"site": "O3", "mean": -3.04, "tensor": [[-3.74, -0.08, 2.05], [-0.11, -1.73, 0.08], [2.05, -0.03, -3.64]]}, {"site": "O4", "mean": -3.03, "tensor": [[-3.65, -0.04, -2.02], [-0.09, -1.74, -0.13], [-2.04, -0.06, -3.7]]}, {"site": "O5", "mean": -2.7, "tensor": [[-3.03, 0.81, 0.03], [0.38, -2.22, -0.08], [-0.04, -0.07, -2.84]]}]}, "measured": ["Measured on SrBi2Ta2O9 (Cmc21): electronic permittivity 5.3.", "Measured on SrBi2Ta2O9 (Cmc21): refractive index 2.25 (film, at 1064 nm)."], "ground_state": {"method": "r²SCAN", "program": "dft", "energy_above_hull_meV_per_atom": 5, "magnetic_order": "none"}, "notes_on_the_results": {"notes": ["The structure's stability wasn't tested in HSE06. In r²SCAN a vibration at Γ is imaginary, at 49i cm⁻¹.", "The remaining notes are on the crystal's structure and ground state.", "The crystal lies 5 meV per atom above another structure of this formula, a measured one (COD 1525918) in space group Cmc2_1.", "Without spin–orbit coupling, a wide gap in r²SCAN of an oxide of Bi is typically within about 10% of the measured edge of absorption."]}, "run_times": {"this_property": ["HSE06 single point (28 atoms, 24 k-points): 51 s on 16 vCPUs (AMD EPYC).", "HSE06 DFPT permittivity and Born charges with their ground state (28 atoms, 24 k-points): 17 min on 32 vCPUs (AMD EPYC).", "Together these used 9.5 vCPU-hours."]}}